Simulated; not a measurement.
{"material": "amorphous SiO₂/largely crystalline HfO₂ with an oxide layer of 50% Gd and 50% La", "family": "dipole layers between amorphous silica and largely crystalline hafnia", "design": {"dopant": "La", "codopant": "Gd", "share": 50}, "added_cations_1e14_per_cm2": {"Gd": 3.63, "La": 3.63}, "method": "Learned potentials made this structure. NEP89 quenched the two films, and PET-MAD relaxed them, and then, with every mass set to 25 u, melted the middle of the stack at 5000 K, held it at 3200 K for 4.5 ps, cooled it to 1400 K in 9 ps and then to 100 K, and relaxed it. r²SCAN in VASP at 420 eV (PAW, Γ point, dipole correction) then relaxed it for up to 12 steps, towards 0.12 eV/Å. Atoms tagged 0 stayed where the potentials put them, and those tagged 2 moved as one body. A threshold shift is the vacuum step of a blank, which is the same stack with a layer of HfO₂, less this stack's. The learned potential is poor for open 4f shells, so it melted Y in place of Gd, and only the DFT relaxation tells the two apart. There Gd is trivalent, with its 4f electrons held in the core, so their levels are left out of the gap. Our DFT code has no PAW file of Eu, Gd or Yb with 4f in the core, so VASP calculated these cells. The undoped ones are our DFT code's.", "check_against_measurements": "This method missed its check: for six elements, differences between mean shifts were 0.32 V off, where 0.25 was allowed and predicting no change gives 0.44. That supports a large change's direction, and not its size. The other quantities are unchecked. Measured with Gd alone, in other stacks: about −0.35 V from a cap of unknown dose, though +0.11 V without the gate's silicon overlayer (Caraveo-Frescas et al., Applied Physics Letters, 2012).", "limits": "There is no silicon channel, gate metal or fixed charge, and the layer was put at the interface by hand. The potentials have no explicit long-range electrostatics. PET-MAD's energies favour large dipoles more than r²SCAN's do, so it probably exaggerates differences between layers. The slab's free faces can set its gap. The melt's height is fixed by an assumed volume for each oxide, which the added thickness mostly repeats.", "note": "This is one small glass. Its step scatters from glass to glass by 0.6 to 1.2 V, depending on the layer, so only the mean of many is a prediction. A state's shares are of its weight inside VASP's PAW spheres, and another division would give other shares.", "zero_of_the_shifts": "The blank only adds HfO₂ to HfO₂, which should shift nothing, yet its vacuum step lies 0.26 ± 0.05 V from that of the stack with no layer, for an unknown cause. So the zero of these shifts is unsure by about that much, and those from the blank were mostly more negative than the measured ones.", "threshold_shift_of_all_cells_V": {"mean": -0.617, "standard_error": 0.077, "cells": 128, "mean_from_the_stack_with_no_layer": -0.352}, "r2SCAN": {"vacuum_step_hafnia_less_silica_eV": -0.737, "slab_gap_eV": 3.83, "highest_filled_state_shares": {"O": 0.88, "Si": 0.0, "Hf": 0.01, "La": 0.06, "Gd": 0.04}, "lowest_empty_state_shares": {"O": 0.21, "Si": 0.02, "Hf": 0.12, "La": 0.19, "Gd": 0.45}, "threshold_shift_V": -0.856, "largest_force_left_eV_per_angstrom": 0.211, "dopants": {"Gd": {"effective_coordination_number": 5.42, "oxygen_bond_angstrom": 2.275, "share_of_its_oxygens_on_Si": 0.17, "share_of_its_oxygens_on_Hf": 0.72}, "La": {"effective_coordination_number": 4.92, "oxygen_bond_angstrom": 2.353, "share_of_its_oxygens_on_Si": 0.1, "share_of_its_oxygens_on_Hf": 0.81}}, "Si_O_Si_bridges": 47, "oxygens_on_one_Si": 3, "O_O_bonds": 0}, "structure_from_the_learned_potentials": {"cell_angstrom": [10.5, 10.5, 30.0], "elements": "O O O Si O O Si O O Si Si Si O O Si Si O Si O Si O Si Si Si O O Si O Si O O O Si Si O O Si O O Si O O Si O O O O O O O O O O Si O Si Si O O Si O O O O O O O O Si O O O O O O O Hf Hf Hf Hf Hf Hf O Hf O Hf O O O O Hf O Hf O O O Hf O O Hf O O O O O O Hf Hf O O O O Hf Hf O O O O O O O O O O Hf O O O O O Hf Hf Hf Hf O Hf O Hf O O O O O Hf La O Gd O La O O Gd O O O O O La O Gd O La O Gd", "tags": "10010000100000111011110111110010001010000100001011110011000110000111010121122221211111121222112222112211111121212121211121222121221122221212122111111111111111111111", "positions_angstrom": [[1.508, 10.303, 13.208], [1.394, 6.51, 7.737], [8.62, 4.161, 5.48], [0.457, 6.549, 11.438], [8.257, 10.079, 9.019], [5.277, 7.773, 5.951], [3.845, 8.242, 6.519], [9.301, 0.424, 6.918], [4.834, 8.361, 10.419], [4.896, 7.31, 9.23], [1.675, 0.043, 9.105], [8.517, 4.153, 8.608], [9.757, 8.275, 7.651], [2.667, 0.768, 8.068], [7.896, 10.198, 10.613], [7.089, 2.366, 11.374], [8.434, 1.125, 15.479], [6.628, 7.547, 6.805], [4.23, 5.985, 9.932], [2.627, 0.253, 12.181], [4.061, 2.144, 10.215], [6.317, 6.686, 12.986], [4.367, 3.67, 6.522], [5.29, 9.193, 11.686], [8.6, 9.014, 11.452], [2.04, 6.166, 11.61], [8.297, 5.046, 11.476], [0.045, 7.691, 12.58], [2.022, 5.938, 6.354], [6.277, 7.185, 8.372], [6.304, 10.218, 10.946], [3.202, 4.806, 6.388], [3.911, 0.792, 7.058], [8.727, 9.536, 7.569], [6.552, 2.602, 9.845], [3.847, 7.892, 8.123], [8.97, 8.307, 12.894], [3.892, 2.138, 6.1], [4.679, 3.568, 8.112], [0.535, 7.675, 8.458], [0.061, 2.708, 6.648], [8.012, 3.538, 12.031], [7.195, 4.681, 6.15], [7.486, 8.92, 6.737], [1.434, 8.998, 8.701], [0.747, 5.16, 5.638], [7.235, 5.938, 16.754], [3.81, 9.864, 6.277], [0.155, 7.099, 9.946], [8.218, 1.155, 11.328], [6.023, 8.424, 12.918], [3.07, 1.783, 12.544], [7.202, 4.192, 7.688], [10.064, 4.243, 6.299], [6.096, 5.587, 14.175], [3.67, 5.768, 11.472], [5.148, 2.332, 9.04], [7.341, 6.294, 6.089], [0.371, 0.977, 8.904], [4.178, 2.649, 11.752], [2.156, 0.079, 10.644], [2.702, 7.331, 5.765], [9.688, 4.899, 7.751], [8.979, 2.593, 8.724], [5.714, 4.137, 5.672], [9.848, 5.412, 11.85], [3.792, 4.194, 11.846], [8.323, 5.002, 9.889], [9.943, 1.676, 7.773], [6.959, 5.935, 11.661], [5.21, 1.019, 8.054], [4.034, 9.908, 12.429], [10.076, 1.018, 24.52], [4.071, 0.589, 16.568], [9.934, 9.901, 20.813], [1.327, 3.411, 22.504], [3.08, 4.828, 22.986], [1.327, 2.166, 24.092], [8.333, 7.41, 24.095], [2.055, 0.046, 17.154], [6.579, 4.829, 22.985], [1.279, 5.629, 20.008], [9.708, 2.136, 20.573], [8.416, 3.873, 20.342], [4.58, 6.589, 12.496], [1.141, 2.213, 20.457], [6.198, 7.379, 19.914], [8.338, 8.66, 22.513], [0.656, 3.049, 14.774], [1.329, 5.939, 22.705], [10.08, 10.074, 22.998], [1.33, 8.66, 22.512], [9.239, 6.1, 17.288], [1.299, 3.644, 19.23], [10.083, 8.706, 24.475], [3.078, 8.708, 24.468], [8.328, 2.163, 24.09], [3.076, 3.461, 24.461], [2.151, 2.069, 17.177], [6.314, 7.537, 17.783], [10.077, 3.459, 24.466], [4.828, 0.69, 22.702], [10.187, 4.803, 20.978], [2.712, 8.859, 15.823], [8.592, 5.426, 19.141], [2.945, 7.405, 20.022], [4.609, 8.571, 20.299], [4.144, 2.534, 17.15], [4.83, 5.943, 22.697], [9.431, 4.095, 16.881], [6.576, 3.46, 24.456], [0.926, 5.848, 17.986], [3.076, 10.076, 22.995], [5.511, 5.168, 15.978], [3.083, 6.266, 24.514], [4.657, 8.748, 18.321], [8.33, 0.686, 22.706], [5.985, 3.18, 16.452], [4.441, 2.859, 19.06], [1.576, 8.907, 18.237], [3.078, 1.02, 24.517], [6.615, 4.662, 20.887], [1.326, 0.688, 22.707], [4.826, 3.416, 22.502], [6.578, 10.077, 22.994], [3.071, 4.875, 20.821], [6.58, 6.266, 24.513], [0.503, 10.414, 15.948], [8.334, 3.411, 22.504], [8.331, 5.939, 22.702], [8.312, 0.612, 20.063], [4.838, 4.549, 19.922], [4.827, 2.166, 24.086], [4.831, 7.412, 24.092], [10.079, 6.264, 24.518], [10.08, 4.826, 22.99], [0.284, 7.364, 20.221], [1.33, 7.411, 24.097], [1.457, 0.652, 19.329], [6.581, 8.708, 24.466], [4.984, 5.644, 18.287], [4.829, 8.665, 22.51], [6.576, 1.02, 24.515], [1.344, 9.124, 20.2], [2.941, 7.147, 17.494], [5.708, 2.285, 12.259], [0.901, 8.643, 14.614], [6.717, 9.023, 16.415], [4.918, 9.38, 15.202], [6.737, 10.045, 20.778], [3.525, 4.334, 16.321], [8.837, 9.537, 16.423], [10.095, 7.458, 16.011], [7.985, 7.175, 13.44], [8.61, 0.364, 18.179], [7.497, 2.427, 19.344], [4.878, 7.12, 16.142], [8.476, 7.509, 20.463], [3.134, 9.906, 20.912], [1.145, 3.844, 16.66], [9.317, 9.398, 14.022], [10.092, 1.468, 13.958], [8.357, 7.887, 18.138], [7.996, 2.42, 17.07]]}, "structure_after_r2SCAN": {"cell_angstrom": [10.5, 10.5, 30.0], "elements": "O O O Si O O Si O O Si Si Si O O Si Si O Si O Si O Si Si Si O O Si O Si O O O Si Si O O Si O O Si O O Si O O O O O O O O O O Si O Si Si O O Si O O O O O O O O Si O O O O O O O Hf Hf Hf Hf Hf Hf O Hf O Hf O O O O Hf O Hf O O O Hf O O Hf O O O O O O Hf Hf O O O O Hf Hf O O O O O O O O O O Hf O O O O O Hf Hf Hf Hf O Hf O Hf O O O O O Hf La O Gd O La O O Gd O O O O O La O Gd O La O Gd", "tags": "10010000100000111011110111110010001010000100001011110011000110000111010121122221211111121222112222112211111121212121211121222121221122221212122111111111111111111111", "positions_angstrom": [[1.478, 10.46, 13.123], [1.394, 6.51, 7.737], [8.62, 4.161, 5.48], [0.493, 6.616, 11.458], [8.257, 10.079, 9.019], [5.277, 7.773, 5.951], [3.845, 8.242, 6.519], [9.301, 0.424, 6.918], [4.866, 8.388, 10.401], [4.896, 7.31, 9.23], [1.675, 0.043, 9.105], [8.517, 4.153, 8.608], [9.757, 8.275, 7.651], [2.667, 0.768, 8.068], [7.916, 10.249, 10.615], [7.114, 2.428, 11.36], [8.628, 1.424, 15.48], [6.628, 7.547, 6.805], [4.243, 6.0, 9.943], [2.657, 0.332, 12.145], [4.076, 2.167, 10.226], [6.39, 6.803, 13.01], [4.367, 3.67, 6.522], [5.295, 9.233, 11.669], [8.659, 9.105, 11.468], [2.077, 6.237, 11.622], [8.331, 5.116, 11.474], [0.106, 7.778, 12.579], [2.022, 5.938, 6.354], [6.277, 7.185, 8.372], [6.321, 10.265, 10.954], [3.202, 4.806, 6.388], [3.911, 0.792, 7.058], [8.727, 9.536, 7.569], [6.552, 2.64, 9.834], [3.847, 7.892, 8.123], [9.061, 8.444, 12.923], [3.892, 2.138, 6.1], [4.679, 3.568, 8.112], [0.535, 7.675, 8.458], [0.061, 2.708, 6.648], [8.028, 3.604, 12.019], [7.195, 4.681, 6.15], [7.486, 8.92, 6.737], [1.434, 8.998, 8.701], [0.747, 5.16, 5.638], [7.447, 6.253, 16.799], [3.81, 9.864, 6.277], [0.172, 7.116, 9.949], [8.234, 1.221, 11.294], [6.031, 8.509, 12.924], [3.108, 1.846, 12.552], [7.202, 4.192, 7.688], [10.064, 4.243, 6.299], [6.19, 5.752, 14.234], [3.7, 5.822, 11.496], [5.148, 2.332, 9.04], [7.341, 6.294, 6.089], [0.371, 0.977, 8.904], [4.207, 2.709, 11.75], [2.197, 0.121, 10.616], [2.702, 7.331, 5.765], [9.688, 4.899, 7.751], [8.979, 2.593, 8.724], [5.714, 4.137, 5.672], [9.88, 5.474, 11.85], [3.799, 4.242, 11.839], [8.334, 5.016, 9.886], [9.943, 1.676, 7.773], [7.027, 6.042, 11.681], [5.21, 1.019, 8.054], [4.031, 9.953, 12.393], [10.41, 1.427, 24.506], [4.284, 0.917, 16.607], [10.268, 10.321, 20.822], [1.66, 3.82, 22.49], [3.413, 5.237, 22.971], [1.66, 2.575, 24.077], [8.666, 7.819, 24.081], [2.264, 0.37, 17.111], [6.912, 5.238, 22.97], [1.57, 6.022, 20.036], [10.045, 2.548, 20.565], [8.733, 4.258, 20.358], [4.638, 6.631, 12.503], [1.477, 2.588, 20.464], [6.465, 7.795, 19.916], [8.672, 9.069, 22.498], [0.76, 3.363, 14.752], [1.662, 6.348, 22.69], [10.413, 10.484, 22.984], [1.664, 9.069, 22.497], [9.44, 6.407, 17.324], [1.648, 4.022, 19.254], [10.416, 9.116, 24.46], [3.412, 9.118, 24.454], [8.662, 2.572, 24.076], [3.41, 3.87, 24.446], [2.341, 2.39, 17.118], [6.54, 7.87, 17.818], [10.411, 3.868, 24.451], [5.161, 1.099, 22.687], [10.498, 5.197, 20.98], [2.926, 9.201, 15.81], [8.87, 5.824, 19.185], [3.16, 7.766, 20.028], [4.825, 8.884, 20.309], [4.33, 2.849, 17.202], [5.164, 6.352, 22.682], [9.646, 4.42, 16.943], [6.909, 3.869, 24.441], [1.159, 6.215, 18.036], [3.41, 10.486, 22.98], [5.704, 5.467, 16.084], [3.417, 6.675, 24.499], [4.864, 9.063, 18.339], [8.664, 1.096, 22.691], [6.161, 3.491, 16.528], [4.66, 3.154, 19.105], [1.782, 9.274, 18.229], [3.411, 1.429, 24.502], [6.927, 5.046, 20.89], [1.659, 1.097, 22.692], [5.159, 3.825, 22.487], [6.911, 10.486, 22.979], [3.396, 5.263, 20.834], [6.913, 6.675, 24.498], [0.715, 10.695, 15.888], [8.667, 3.82, 22.489], [8.664, 6.348, 22.687], [8.648, 1.026, 20.093], [5.135, 4.819, 19.975], [5.16, 2.575, 24.071], [5.165, 7.822, 24.077], [10.412, 6.674, 24.503], [10.413, 5.235, 22.975], [0.558, 7.761, 20.246], [1.663, 7.82, 24.082], [1.758, 1.032, 19.322], [6.914, 9.117, 24.451], [5.238, 5.956, 18.361], [5.163, 9.074, 22.495], [6.909, 1.429, 24.5], [1.622, 9.511, 20.2], [3.153, 7.488, 17.512], [5.738, 2.351, 12.258], [1.084, 8.831, 14.6], [6.906, 9.377, 16.482], [5.139, 9.681, 15.243], [7.114, 10.46, 20.808], [3.742, 4.676, 16.389], [9.057, 9.847, 16.452], [10.326, 7.694, 16.02], [8.042, 7.333, 13.451], [8.931, 0.728, 18.214], [7.786, 2.799, 19.405], [5.112, 7.437, 16.18], [8.752, 7.934, 20.455], [3.435, 10.28, 20.9], [1.373, 4.208, 16.619], [9.431, 9.557, 14.025], [10.27, 1.718, 13.953], [8.585, 8.216, 18.116], [8.205, 2.738, 17.114]]}, "run_times": ["melt and quench of 2 cells with the learned potential PET-MAD, 64 runs (164 atoms): 2,233 to 5,214 s each on 4 vCPUs (AMD EPYC, Intel Xeon).", "r²SCAN relaxation in VASP, 128 runs (164 atoms): 1,324 to 6,794 s each on 16 vCPUs (AMD EPYC, Intel Xeon).", "HSE06 single point in VASP, 4 runs (164 atoms): 1,535 to 2,508 s each on 16 vCPUs (AMD EPYC)."]}